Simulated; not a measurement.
{"formula": "C2H10N2O12S4Zn3", "space_group": "C2/c", "property": "lattice thermal conductivity", "of": {"temperature_K": 300}, "method": {"name": "the phonons' Boltzmann equation with three-phonon, four-phonon and isotope scattering, and wave-like tunnelling between branches, on forces from r²SCAN+rVV10", "program": "The DFT code, phono3py 4.13 and FourPhonon 1.3, with our own scripts for the force constants", "known_error": "In our tests near 300 K, some in PBEsol, crystals that were too anharmonic for this method or had imaginary modes came out at 0.3 to 4 times the measured value."}, "notes": ["An element's sites are numbered in the order in which the structure lists them.", "Wavevectors q are in the reciprocal axes of the conventional cell.", "The remaining notes are on the crystal's structure and ground state.", "The gap in r²SCAN+rVV10 is typically 20 to 30% too narrow, by our tests."], "caution": "Some of these results are doubtful; see the notes after them.", "structure": {"cell": {"a": 13.477, "b": 8.309, "c": 12.817, "beta": 105.93}, "sites": [["N", "8f", 0.1903, 0.0529, 0.0237], ["H", "8f", 0.1309, 0.0976, 0.0514], ["H", "8f", 0.1626, 0.0418, 0.4722], ["H", "8f", 0.1711, 0.21, 0.8922], ["H", "8f", 0.2039, 0.3772, 0.0598], ["H", "8f", 0.247, 0.0067, 0.0885], ["Zn", "4e", 0, 0.9935, 0.25], ["Zn", "8f", 0.0396, 0.377, 0.405], ["C", "8f", 0.2323, 0.1773, 0.9642], ["S", "8f", 0.0683, 0.289, 0.6321], ["S", "8f", 0.165, 0.2454, 0.2618], ["O", "8f", 0.0238, 0.117, 0.6253], ["O", "8f", 0.0285, 0.391, 0.9201], ["O", "8f", 0.0837, 0.2464, 0.15], ["O", "8f", 0.1258, 0.2906, 0.5436], ["O", "8f", 0.1283, 0.1068, 0.3222], ["O", "8f", 0.142, 0.3972, 0.3192]], "relaxed_in": "r²SCAN+rVV10", "starting_structure": "a measured one from the Crystallography Open Database"}, "values": {"conductivity_W_per_m_K": null}, "ground_state": {"method": "r²SCAN+rVV10", "program": "dft", "energy_above_hull_meV_per_atom": 151, "magnetic_order": "none"}, "notes_on_the_results": {"notes": ["The conductivity isn't settled, since the calculation gives its phonons a mean width of 9.2% of their frequencies, which is too wide for the method, whose limit is 8%. That width may be the method's error, since the crystal has stiff bonds, with phonons up to 3338 cm⁻¹, and where such bonds swing, as in a molecular ion, this method can overstate four-phonon scattering. Without four-phonon scattering, whose calculated rates are unsure once they are so high, the mean width would be 3.9%. The fitted force constants give no imaginary phonon.", "Much of the heat would pass by tunnelling between modes, which this method overestimates in a crystal of weakly bound layers, chains or molecules. The solution itself came to 1.11 W/(m K), as a mean over directions. That and the figures below may be far off, and count as no values. In our tests, crystals that were too anharmonic mostly came out at 0.4 to 0.9 times their measured conductivities, but CuI at 4 times. The force constants were fitted to the forces in 70 randomly displaced supercells, with Born charges found by perturbation theory with r²SCAN.", "By direction, the solution came to 1.08 W/(m K) along a, 1.01 along b and 1.19 along c, and its principal values are 1.01, 1.06 and 1.27. The lowest lies along b. The lowest isn't settled, since much of it is tunnelling between modes, which this method overestimates across weakly bound layers or chains.", "The heat capacity is 2.08 MJ/(m³ K). In displacements as large as classical thermal motion's, the cubic forces are 15% of the harmonic ones. The strongest bonds set that figure, which says little of a loosely held atom. Over all the modes, most of which carry little heat, the phonons' widths are on average 9.2% of their frequencies, and would be 3.9% without four-phonon scattering. Four-phonon collisions make 31% of the scattering of those that carry the heat.", "Half of the heat is carried by phonons below 34 cm⁻¹, and nine tenths below 91, in a spectrum that reaches 3338 and whose widest gap runs from 1655 to 3077. Half is carried by free paths of over 11 nm, in modes that hold 0.43% of the heat capacity. Half is carried by phonons that are faster than 2.1 km/s, and half by those that live longer than 4.5 ps. These medians follow whichever modes still carry the heat, so more scattering can raise them.", "By frequency, in steps of 20 cm⁻¹ from zero, the shares of the heat are 11, 57, 16, 5, 2, 2 and 2%, with 5% above 140. By branch, counted from the lowest at each wavevector, the first 6 carry 28, 28, 19, 5, 4 and 1%, and the other 192 together 16%.", "These are the 8 modes with the largest shares of the heat on this mesh of 90 wavevectors, each with its number of equivalent wavevectors, its frequency, speed and lifetime, and their joint share: branch 2 at q = (0, 0, 1/3), ×2, 23 cm⁻¹, 2.5 km/s, 14 ps, 6.1%; branch 3 at q = (1/3, 0, 0), ×2, 34 cm⁻¹, 3.7 km/s, 5.8 ps, 4.9%; branch 1 at q = (0, 0, 1/3), ×2, 19 cm⁻¹, 2.3 km/s, 13 ps, 4.8%; branch 2 at q = (0, 1/5, 0), ×2, 21 cm⁻¹, 2.5 km/s, 13 ps, 4.7%; branch 1 at q = (0, 1/5, 1/3), ×4, 23 cm⁻¹, 2.1 km/s, 7.9 ps, 4.0%; branch 1 at q = (1/3, 1/5, 0), ×4, 26 cm⁻¹, 2.1 km/s, 7.7 ps, 3.6%; branch 3 at q = (0, 1/5, 0), ×2, 36 cm⁻¹, 4.1 km/s, 3.3 ps, 3.1%; branch 3 at q = (0, 0, 1/3), ×2, 34 cm⁻¹, 3.1 km/s, 4.5 ps, 2.9%. The modes nearest Γ also stand for the longer waves that the mesh misses, so their shares, and those of the lowest frequencies, depend on the mesh. The four-phonon rates are sampled at random, so the lifetime and share of a mode that is scattered mostly that way can be far off.", "It would be 22% higher without four-phonon scattering, the same with one isotope of each element, and the same by relaxation times. Tunnelling between modes gives 64% of it, or 0.72 W/(m K), which is left out of the shares of the heat above. Our own correction for the longest sound waves, which phono3py's mesh samples poorly, gives 9% of the conductivity. In grains of 100 nm, whose walls scatter every phonon, it is 1.06 W/(m K), or 95% as much. That includes 0.72 W/(m K) of tunnelling, which was calculated again with the walls' scattering added to the modes' widths. Of the heat in those grains, tunnelling aside, half is carried below 34 cm⁻¹ and nine tenths below 103, and the lowest three branches carry 71%. Tunnelling isn't calculated again for the mean values without four-phonon scattering and with one isotope of each element, but is held at 0.72 W/(m K).", "By the fitted force constants, the lowest optical mode at Γ is 49 cm⁻¹, with 42% of its kinetic energy on O (14% on O1 and 12% on O5), 40% on Zn (31% on Zn1) and 17% on S; and the lowest mode of the waves that double the cell, at q = (0, 0, 1/2), is 29 cm⁻¹, moving the atoms mostly along a, with 35% of its kinetic energy on Zn (21% on Zn2 and 14% on Zn1), 34% on O and 22% on S (11% on S1 and 10% on S2). Under 40 cm⁻¹ the fit can be off by tens of cm⁻¹, and can hide a weak instability. A mode can be low because its atoms are heavy, so these shares needn't show which atom is held most loosely.", "At 300 K its phonons are strongly damped. Heat then also shifts their frequencies, which is left out, and can change the value by a third or more. The widths and the four-phonon share may be too high, and the conductivity too low, since the crystal has stiff bonds, with phonons up to 3338 cm⁻¹, and where such bonds swing, as in a molecular ion, this method can overstate four-phonon scattering. Hydrogen's zero-point motion is large, and its effect on the force constants is left out. In our test, r²SCAN gave LiH 1.5 times its measured conductivity, and NaH 3 times a pressed pellet's.", "A separate calculation of its harmonic spectrum, by frozen waves, found no imaginary mode at its own wavevectors."]}, "run_times": {"this_property": ["Drawing of randomly displaced supercells: 12 s on 4 vCPUs (AMD EPYC).", "r²SCAN+rVV10 single point, 74 runs: from 8 s (198 atoms, 1 k-point) to 1.9 min (330 atoms, 4 k-points) on 16 vCPUs, summing to 43 min.", "r²SCAN DFPT permittivity and Born charges with their ground state (66 atoms, 18 k-points, further k-points of its own for the field's response): 53 s on 16 vCPUs (Intel Xeon).", "phono3py and FourPhonon, phonon Boltzmann transport with three-phonon scattering and randomly sampled four-phonon processes, after a fit of force constants to given forces (66 atoms, 90 three-phonon q-points): 32 min on 32 vCPUs (AMD EPYC).", "Together these used 29 vCPU-hours."]}}